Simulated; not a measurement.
{"series": "on α-cristobalite SiO₂(101) with 4.9 single silanols per nm²: first ZrL₄ binds at O–H and loses L as HL; and in this step H₂S replaces the grafted group's L with SH, releasing HL", "what_changes": "the ligand L", "about": "These values are gathered from the members' own records, and the series may have further members that aren't given here. A pair of members is compared in the methods that have both. The methods disagree on it if two put it in opposite orders, each by more than any stated margin, and it's otherwise too close to tell if one is within that margin. Signs are counted likewise. A percentage is null where the mean size is within the margin. Agreement between methods doesn't show that they're right.", "quantities": [{"quantity": "the barrier from the lowest earlier minimum on the surface to the saddle, in eV", "methods_and_checks": [{"for": ["Cl", "NMe₂"], "about": "Plane-wave PAW DFT on slabs in VASP 6.6.1, with no zero-point terms. A learned potential proposed the structures, r²SCAN+rVV10 converged them, and any other method is a single point on those. This sort of step missed our check against measurements. Against 4 measured apparent activation energies, of silanes with silica's OH and of water with Al–CH₃, with zero-point terms added, r²SCAN+rVV10 was off by 0.27 eV on average (31% of their mean size), and too low in 2. On the same structures the error was 0.26 eV (30%) in HSE06-D3(BJ), 0.28 eV (33%) in rev-vdW-DF2, 0.48 eV (56%) in RPBE. Of 5 differences over 0.3 eV between those cases, r²SCAN+rVV10 had the right sign in 3, and was off by 0.45 eV (55%) on average. One reference was measured in supercritical CO₂, and one is our slope through two measured rates. No barrier of a metal precursor, or on a nitride, was checked. As a rough test of energies, one molecule's ligand exchanges in r²SCAN+rVV10 released this share of a whole cycle's measured heat, which includes the film's condensation: 72% for Al₂O₃. These checks, and any counts of repeated searches, are from calculations in our DFT code, another code. On our DFT code's structures for 81 cases, VASP's barriers and energies differed from that code's by a mean 0.016 eV in r²SCAN+rVV10 (1.4% of their mean size), by 0.009 eV or less in HSE06-D3(BJ) and RPBE (under 1%), and by 0.031 eV in rev-vdW-DF2 (3%). In the 38 quickest of 64 cases that were repeated whole, r²SCAN+rVV10's values differed by a median 0.013 eV (1%). But three of those searches ended with another path or site, and had values up to fourfold, or 1.5 eV, apart. RPBE has no dispersion term, so can put a state that dispersion binds, as it does a large adsorbed molecule, far too high. The methods' agreement is therefore also counted without it."}, {"for": ["NEtMe"], "about": "Plane-wave PAW DFT on slabs in VASP 6.6.1, with no zero-point terms. A learned potential proposed the structures, r²SCAN+rVV10 converged them, and any other method is a single point on those. This sort of step missed our check against measurements. Against 4 measured apparent activation energies, of silanes with silica's OH and of water with Al–CH₃, with zero-point terms added, r²SCAN+rVV10 was off by 0.27 eV on average (31% of their mean size), and too low in 2. On the same structures the error was 0.26 eV (30%) in HSE06-D3(BJ), 0.28 eV (33%) in rev-vdW-DF2, 0.48 eV (56%) in RPBE. Of 5 differences over 0.3 eV between those cases, r²SCAN+rVV10 had the right sign in 3, and was off by 0.45 eV (55%) on average. One reference was measured in supercritical CO₂, and one is our slope through two measured rates. No barrier of a metal precursor, or on a nitride, was checked. As a rough test of energies, one molecule's ligand exchanges in r²SCAN+rVV10 released this share of a whole cycle's measured heat, which includes the film's condensation: 72% for Al₂O₃. These checks, and any counts of repeated searches, are from calculations in our DFT code, another code. On our DFT code's structures for 81 cases, VASP's barriers and energies differed from that code's by a mean 0.016 eV in r²SCAN+rVV10 (1.4% of their mean size), by 0.009 eV or less in HSE06-D3(BJ) and RPBE (under 1%), and by 0.031 eV in rev-vdW-DF2 (3%). In the 38 quickest of 64 cases that were repeated whole, r²SCAN+rVV10's values differed by a median 0.013 eV (1%). But three of those searches ended with another path or site, and had values up to fourfold, or 1.5 eV, apart. RPBE has no dispersion term, so can put a state that dispersion binds, as it does a large adsorbed molecule, far too high. The methods' agreement is therefore also counted without it. A value “on a cluster” is a hybrid's on the slab, corrected to the named method on a cluster that is cut from it, and so isn't independent of that hybrid's."}], "members": [{"member": "Cl", "r²SCAN+rVV10": 0.97, "HSE06-D3(BJ)": 0.98, "rev-vdW-DF2": 0.92, "RPBE": 0.91}, {"member": "NEtMe", "note": "Its own record lists a doubt. Its barrier is out of a deeper well, in which a bond has already changed.", "r²SCAN+rVV10": 0.47, "HSE06-D3(BJ)": 0.6, "rev-vdW-DF2": 0.5, "RPBE": 0.73, "ωB97M-V on a cluster": 0.71}, {"member": "NMe₂", "note": "Its own record lists a doubt. It counts from a metastable form of the surface, which other members may not.", "r²SCAN+rVV10": 0.19, "HSE06-D3(BJ)": 0.28, "rev-vdW-DF2": 0.27, "RPBE": 0.4}], "agreement": {"margin": 0.03, "all methods but RPBE and ωB97M-V on a cluster": {"on_each_member's_sign": {"agree": 3, "disagree": 0}, "on_each_pair's_order": {"agree": 3, "disagree": 0}}, "all methods": {"on_each_member's_sign": {"agree": 3, "disagree": 0}, "on_each_pair's_order": {"agree": 3, "disagree": 0}}, "HSE06-D3(BJ) against r²SCAN+rVV10": {"on_each_member's_sign": {"agree": 3, "disagree": 0}, "on_each_pair's_order": {"agree": 3, "disagree": 0}, "mean_difference": 0.0767, "mean_absolute_difference_as_percent_of_the_mean_size": 14.1, "mean_absolute_difference_in_changes_between_members_as_percent_of_their_mean_size": 15.4}, "rev-vdW-DF2 against r²SCAN+rVV10": {"on_each_member's_sign": {"agree": 3, "disagree": 0}, "on_each_pair's_order": {"agree": 3, "disagree": 0}, "mean_difference": 0.02, "mean_absolute_difference_as_percent_of_the_mean_size": 9.8, "mean_absolute_difference_in_changes_between_members_as_percent_of_their_mean_size": 16.7}, "RPBE against r²SCAN+rVV10": {"on_each_member's_sign": {"agree": 3, "disagree": 0}, "on_each_pair's_order": {"agree": 3, "disagree": 0}, "mean_difference": 0.137, "mean_absolute_difference_as_percent_of_the_mean_size": 32.5, "mean_absolute_difference_in_changes_between_members_as_percent_of_their_mean_size": 41.0}}}, {"quantity": "the largest rise on the whole way from the reactants to the products, any desorption included, in eV", "methods_and_checks": [{"for": ["Cl", "NMe₂"], "about": "Plane-wave PAW DFT on slabs in VASP 6.6.1, with no zero-point terms. A learned potential proposed the structures, r²SCAN+rVV10 converged them, and any other method is a single point on those. This sort of step missed our check against measurements. Against 4 measured apparent activation energies, of silanes with silica's OH and of water with Al–CH₃, with zero-point terms added, r²SCAN+rVV10 was off by 0.27 eV on average (31% of their mean size), and too low in 2. On the same structures the error was 0.26 eV (30%) in HSE06-D3(BJ), 0.28 eV (33%) in rev-vdW-DF2, 0.48 eV (56%) in RPBE. Of 5 differences over 0.3 eV between those cases, r²SCAN+rVV10 had the right sign in 3, and was off by 0.45 eV (55%) on average. One reference was measured in supercritical CO₂, and one is our slope through two measured rates. No barrier of a metal precursor, or on a nitride, was checked. As a rough test of energies, one molecule's ligand exchanges in r²SCAN+rVV10 released this share of a whole cycle's measured heat, which includes the film's condensation: 72% for Al₂O₃. These checks, and any counts of repeated searches, are from calculations in our DFT code, another code. On our DFT code's structures for 81 cases, VASP's barriers and energies differed from that code's by a mean 0.016 eV in r²SCAN+rVV10 (1.4% of their mean size), by 0.009 eV or less in HSE06-D3(BJ) and RPBE (under 1%), and by 0.031 eV in rev-vdW-DF2 (3%). In the 38 quickest of 64 cases that were repeated whole, r²SCAN+rVV10's values differed by a median 0.013 eV (1%). But three of those searches ended with another path or site, and had values up to fourfold, or 1.5 eV, apart. RPBE has no dispersion term, so can put a state that dispersion binds, as it does a large adsorbed molecule, far too high. The methods' agreement is therefore also counted without it."}, {"for": ["NEtMe"], "about": "Plane-wave PAW DFT on slabs in VASP 6.6.1, with no zero-point terms. A learned potential proposed the structures, r²SCAN+rVV10 converged them, and any other method is a single point on those. This sort of step missed our check against measurements. Against 4 measured apparent activation energies, of silanes with silica's OH and of water with Al–CH₃, with zero-point terms added, r²SCAN+rVV10 was off by 0.27 eV on average (31% of their mean size), and too low in 2. On the same structures the error was 0.26 eV (30%) in HSE06-D3(BJ), 0.28 eV (33%) in rev-vdW-DF2, 0.48 eV (56%) in RPBE. Of 5 differences over 0.3 eV between those cases, r²SCAN+rVV10 had the right sign in 3, and was off by 0.45 eV (55%) on average. One reference was measured in supercritical CO₂, and one is our slope through two measured rates. No barrier of a metal precursor, or on a nitride, was checked. As a rough test of energies, one molecule's ligand exchanges in r²SCAN+rVV10 released this share of a whole cycle's measured heat, which includes the film's condensation: 72% for Al₂O₃. These checks, and any counts of repeated searches, are from calculations in our DFT code, another code. On our DFT code's structures for 81 cases, VASP's barriers and energies differed from that code's by a mean 0.016 eV in r²SCAN+rVV10 (1.4% of their mean size), by 0.009 eV or less in HSE06-D3(BJ) and RPBE (under 1%), and by 0.031 eV in rev-vdW-DF2 (3%). In the 38 quickest of 64 cases that were repeated whole, r²SCAN+rVV10's values differed by a median 0.013 eV (1%). But three of those searches ended with another path or site, and had values up to fourfold, or 1.5 eV, apart. RPBE has no dispersion term, so can put a state that dispersion binds, as it does a large adsorbed molecule, far too high. The methods' agreement is therefore also counted without it. A value “on a cluster” is a hybrid's on the slab, corrected to the named method on a cluster that is cut from it, and so isn't independent of that hybrid's."}], "members": [{"member": "Cl", "r²SCAN+rVV10": 1.21, "HSE06-D3(BJ)": 1.14, "rev-vdW-DF2": 1.14, "RPBE": 0.91}, {"member": "NEtMe", "note": "Its own record lists a doubt. Its barrier is out of a deeper well, in which a bond has already changed.", "r²SCAN+rVV10": 1.17, "HSE06-D3(BJ)": 1.12, "rev-vdW-DF2": 1.13, "RPBE": 0.73, "ωB97M-V on a cluster": 1.23}, {"member": "NMe₂", "note": "Its own record lists a doubt. It counts from a metastable form of the surface, which other members may not.", "r²SCAN+rVV10": 1.01, "HSE06-D3(BJ)": 0.92, "rev-vdW-DF2": 0.94, "RPBE": 0.4}], "agreement": {"margin": 0.03, "all methods but RPBE and ωB97M-V on a cluster": {"on_each_member's_sign": {"agree": 3, "disagree": 0}, "on_each_pair's_order": {"agree": 2, "disagree": 0, "too_close_to_tell": 1}}, "all methods": {"on_each_member's_sign": {"agree": 3, "disagree": 0}, "on_each_pair's_order": {"agree": 2, "disagree": 0, "too_close_to_tell": 1}}, "HSE06-D3(BJ) against r²SCAN+rVV10": {"on_each_member's_sign": {"agree": 3, "disagree": 0}, "on_each_pair's_order": {"agree": 2, "disagree": 0, "too_close_to_tell": 1}, "mean_difference": -0.07, "mean_absolute_difference_as_percent_of_the_mean_size": 6.2, "mean_absolute_difference_in_changes_between_members_as_percent_of_their_mean_size": 20.0}, "rev-vdW-DF2 against r²SCAN+rVV10": {"on_each_member's_sign": {"agree": 3, "disagree": 0}, "on_each_pair's_order": {"agree": 2, "disagree": 0, "too_close_to_tell": 1}, "mean_difference": -0.06, "mean_absolute_difference_as_percent_of_the_mean_size": 5.3, "mean_absolute_difference_in_changes_between_members_as_percent_of_their_mean_size": 15.0}, "RPBE against r²SCAN+rVV10": {"on_each_member's_sign": {"agree": 3, "disagree": 0}, "on_each_pair's_order": {"agree": 3, "disagree": 0}, "mean_difference": -0.45, "mean_absolute_difference_as_percent_of_the_mean_size": 39.8, "mean_absolute_difference_in_changes_between_members_as_percent_of_their_mean_size": 155.0}}}, {"quantity": "the saddle's energy from the gas, in eV", "methods_and_checks": [{"for": ["Cl", "NMe₂"], "about": "Plane-wave PAW DFT on slabs in VASP 6.6.1, with no zero-point terms. A learned potential proposed the structures, r²SCAN+rVV10 converged them, and any other method is a single point on those. This sort of step missed our check against measurements. Against 4 measured apparent activation energies, of silanes with silica's OH and of water with Al–CH₃, with zero-point terms added, r²SCAN+rVV10 was off by 0.27 eV on average (31% of their mean size), and too low in 2. On the same structures the error was 0.26 eV (30%) in HSE06-D3(BJ), 0.28 eV (33%) in rev-vdW-DF2, 0.48 eV (56%) in RPBE. Of 5 differences over 0.3 eV between those cases, r²SCAN+rVV10 had the right sign in 3, and was off by 0.45 eV (55%) on average. One reference was measured in supercritical CO₂, and one is our slope through two measured rates. No barrier of a metal precursor, or on a nitride, was checked. As a rough test of energies, one molecule's ligand exchanges in r²SCAN+rVV10 released this share of a whole cycle's measured heat, which includes the film's condensation: 72% for Al₂O₃. These checks, and any counts of repeated searches, are from calculations in our DFT code, another code. On our DFT code's structures for 81 cases, VASP's barriers and energies differed from that code's by a mean 0.016 eV in r²SCAN+rVV10 (1.4% of their mean size), by 0.009 eV or less in HSE06-D3(BJ) and RPBE (under 1%), and by 0.031 eV in rev-vdW-DF2 (3%). In the 38 quickest of 64 cases that were repeated whole, r²SCAN+rVV10's values differed by a median 0.013 eV (1%). But three of those searches ended with another path or site, and had values up to fourfold, or 1.5 eV, apart. RPBE has no dispersion term, so can put a state that dispersion binds, as it does a large adsorbed molecule, far too high. The methods' agreement is therefore also counted without it."}, {"for": ["NEtMe"], "about": "Plane-wave PAW DFT on slabs in VASP 6.6.1, with no zero-point terms. A learned potential proposed the structures, r²SCAN+rVV10 converged them, and any other method is a single point on those. This sort of step missed our check against measurements. Against 4 measured apparent activation energies, of silanes with silica's OH and of water with Al–CH₃, with zero-point terms added, r²SCAN+rVV10 was off by 0.27 eV on average (31% of their mean size), and too low in 2. On the same structures the error was 0.26 eV (30%) in HSE06-D3(BJ), 0.28 eV (33%) in rev-vdW-DF2, 0.48 eV (56%) in RPBE. Of 5 differences over 0.3 eV between those cases, r²SCAN+rVV10 had the right sign in 3, and was off by 0.45 eV (55%) on average. One reference was measured in supercritical CO₂, and one is our slope through two measured rates. No barrier of a metal precursor, or on a nitride, was checked. As a rough test of energies, one molecule's ligand exchanges in r²SCAN+rVV10 released this share of a whole cycle's measured heat, which includes the film's condensation: 72% for Al₂O₃. These checks, and any counts of repeated searches, are from calculations in our DFT code, another code. On our DFT code's structures for 81 cases, VASP's barriers and energies differed from that code's by a mean 0.016 eV in r²SCAN+rVV10 (1.4% of their mean size), by 0.009 eV or less in HSE06-D3(BJ) and RPBE (under 1%), and by 0.031 eV in rev-vdW-DF2 (3%). In the 38 quickest of 64 cases that were repeated whole, r²SCAN+rVV10's values differed by a median 0.013 eV (1%). But three of those searches ended with another path or site, and had values up to fourfold, or 1.5 eV, apart. RPBE has no dispersion term, so can put a state that dispersion binds, as it does a large adsorbed molecule, far too high. The methods' agreement is therefore also counted without it. A value “on a cluster” is a hybrid's on the slab, corrected to the named method on a cluster that is cut from it, and so isn't independent of that hybrid's."}], "members": [{"member": "Cl", "r²SCAN+rVV10": 0.44, "HSE06-D3(BJ)": 0.48, "rev-vdW-DF2": 0.43, "RPBE": 0.9}, {"member": "NEtMe", "note": "Its own record lists a doubt. Its barrier is out of a deeper well, in which a bond has already changed.", "r²SCAN+rVV10": -0.16, "HSE06-D3(BJ)": -0.19, "rev-vdW-DF2": -0.16, "RPBE": 0.34, "ωB97M-V on a cluster": -0.13}, {"member": "NMe₂", "note": "Its own record lists a doubt. It counts from a metastable form of the surface, which other members may not.", "r²SCAN+rVV10": -0.31, "HSE06-D3(BJ)": -0.24, "rev-vdW-DF2": -0.24, "RPBE": 0.34}], "agreement": {"margin": 0.03, "all methods but RPBE and ωB97M-V on a cluster": {"on_each_member's_sign": {"agree": 3, "disagree": 0}, "on_each_pair's_order": {"agree": 3, "disagree": 0}}, "all methods": {"on_each_member's_sign": {"agree": 1, "disagree": 2}, "on_each_pair's_order": {"agree": 2, "disagree": 0, "too_close_to_tell": 1}}, "HSE06-D3(BJ) against r²SCAN+rVV10": {"on_each_member's_sign": {"agree": 3, "disagree": 0}, "on_each_pair's_order": {"agree": 3, "disagree": 0}, "mean_difference": 0.0267, "mean_absolute_difference_as_percent_of_the_mean_size": 15.4, "mean_absolute_difference_in_changes_between_members_as_percent_of_their_mean_size": 13.3}, "rev-vdW-DF2 against r²SCAN+rVV10": {"on_each_member's_sign": {"agree": 3, "disagree": 0}, "on_each_pair's_order": {"agree": 3, "disagree": 0}, "mean_difference": 0.02, "mean_absolute_difference_as_percent_of_the_mean_size": 8.8, "mean_absolute_difference_in_changes_between_members_as_percent_of_their_mean_size": 10.7}, "RPBE against r²SCAN+rVV10": {"on_each_member's_sign": {"agree": 1, "disagree": 2}, "on_each_pair's_order": {"agree": 2, "disagree": 0, "too_close_to_tell": 1}, "mean_difference": 0.537, "mean_absolute_difference_as_percent_of_the_mean_size": 176.9, "mean_absolute_difference_in_changes_between_members_as_percent_of_their_mean_size": 25.3}}}, {"quantity": "the adsorption energy, in eV", "methods_and_checks": [{"for": ["Cl", "NMe₂"], "about": "Plane-wave PAW DFT on slabs in VASP 6.6.1, with no zero-point terms. A learned potential proposed the structures, r²SCAN+rVV10 converged them, and any other method is a single point on those. This sort of step missed our check against measurements. Against 4 measured apparent activation energies, of silanes with silica's OH and of water with Al–CH₃, with zero-point terms added, r²SCAN+rVV10 was off by 0.27 eV on average (31% of their mean size), and too low in 2. On the same structures the error was 0.26 eV (30%) in HSE06-D3(BJ), 0.28 eV (33%) in rev-vdW-DF2, 0.48 eV (56%) in RPBE. Of 5 differences over 0.3 eV between those cases, r²SCAN+rVV10 had the right sign in 3, and was off by 0.45 eV (55%) on average. One reference was measured in supercritical CO₂, and one is our slope through two measured rates. No barrier of a metal precursor, or on a nitride, was checked. As a rough test of energies, one molecule's ligand exchanges in r²SCAN+rVV10 released this share of a whole cycle's measured heat, which includes the film's condensation: 72% for Al₂O₃. These checks, and any counts of repeated searches, are from calculations in our DFT code, another code. On our DFT code's structures for 81 cases, VASP's barriers and energies differed from that code's by a mean 0.016 eV in r²SCAN+rVV10 (1.4% of their mean size), by 0.009 eV or less in HSE06-D3(BJ) and RPBE (under 1%), and by 0.031 eV in rev-vdW-DF2 (3%). In the 38 quickest of 64 cases that were repeated whole, r²SCAN+rVV10's values differed by a median 0.013 eV (1%). But three of those searches ended with another path or site, and had values up to fourfold, or 1.5 eV, apart. RPBE has no dispersion term, so can put a state that dispersion binds, as it does a large adsorbed molecule, far too high. The methods' agreement is therefore also counted without it."}, {"for": ["NEtMe"], "about": "Plane-wave PAW DFT on slabs in VASP 6.6.1, with no zero-point terms. A learned potential proposed the structures, r²SCAN+rVV10 converged them, and any other method is a single point on those. This sort of step missed our check against measurements. Against 4 measured apparent activation energies, of silanes with silica's OH and of water with Al–CH₃, with zero-point terms added, r²SCAN+rVV10 was off by 0.27 eV on average (31% of their mean size), and too low in 2. On the same structures the error was 0.26 eV (30%) in HSE06-D3(BJ), 0.28 eV (33%) in rev-vdW-DF2, 0.48 eV (56%) in RPBE. Of 5 differences over 0.3 eV between those cases, r²SCAN+rVV10 had the right sign in 3, and was off by 0.45 eV (55%) on average. One reference was measured in supercritical CO₂, and one is our slope through two measured rates. No barrier of a metal precursor, or on a nitride, was checked. As a rough test of energies, one molecule's ligand exchanges in r²SCAN+rVV10 released this share of a whole cycle's measured heat, which includes the film's condensation: 72% for Al₂O₃. These checks, and any counts of repeated searches, are from calculations in our DFT code, another code. On our DFT code's structures for 81 cases, VASP's barriers and energies differed from that code's by a mean 0.016 eV in r²SCAN+rVV10 (1.4% of their mean size), by 0.009 eV or less in HSE06-D3(BJ) and RPBE (under 1%), and by 0.031 eV in rev-vdW-DF2 (3%). In the 38 quickest of 64 cases that were repeated whole, r²SCAN+rVV10's values differed by a median 0.013 eV (1%). But three of those searches ended with another path or site, and had values up to fourfold, or 1.5 eV, apart. RPBE has no dispersion term, so can put a state that dispersion binds, as it does a large adsorbed molecule, far too high. The methods' agreement is therefore also counted without it. A value “on a cluster” is a hybrid's on the slab, corrected to the named method on a cluster that is cut from it, and so isn't independent of that hybrid's."}], "members": [{"member": "Cl", "r²SCAN+rVV10": -0.53, "HSE06-D3(BJ)": -0.51, "rev-vdW-DF2": -0.49, "RPBE": -0.01}, {"member": "NEtMe", "note": "Its own record lists a doubt. Its barrier is out of a deeper well, in which a bond has already changed.", "r²SCAN+rVV10": -0.5, "HSE06-D3(BJ)": -0.51, "rev-vdW-DF2": -0.48, "RPBE": 0.05, "ωB97M-V on a cluster": -0.47}, {"member": "NMe₂", "note": "Its own record lists a doubt. It counts from a metastable form of the surface, which other members may not.", "r²SCAN+rVV10": -0.51, "HSE06-D3(BJ)": -0.52, "rev-vdW-DF2": -0.51, "RPBE": -0.06}], "agreement": {"margin": 0.03, "all methods but RPBE and ωB97M-V on a cluster": {"on_each_member's_sign": {"agree": 3, "disagree": 0}, "on_each_pair's_order": {"agree": 0, "disagree": 0, "too_close_to_tell": 3}}, "all methods": {"on_each_member's_sign": {"agree": 1, "disagree": 1, "too_close_to_tell": 1}, "on_each_pair's_order": {"agree": 0, "disagree": 0, "too_close_to_tell": 3}}, "HSE06-D3(BJ) against r²SCAN+rVV10": {"on_each_member's_sign": {"agree": 3, "disagree": 0}, "on_each_pair's_order": {"agree": 0, "disagree": 0, "too_close_to_tell": 3}, "mean_difference": 0.0, "mean_absolute_difference_as_percent_of_the_mean_size": 2.6, "mean_absolute_difference_in_changes_between_members_as_percent_of_their_mean_size": null}, "rev-vdW-DF2 against r²SCAN+rVV10": {"on_each_member's_sign": {"agree": 3, "disagree": 0}, "on_each_pair's_order": {"agree": 0, "disagree": 0, "too_close_to_tell": 3}, "mean_difference": 0.02, "mean_absolute_difference_as_percent_of_the_mean_size": 3.9, "mean_absolute_difference_in_changes_between_members_as_percent_of_their_mean_size": null}, "RPBE against r²SCAN+rVV10": {"on_each_member's_sign": {"agree": 1, "disagree": 1, "too_close_to_tell": 1}, "on_each_pair's_order": {"agree": 0, "disagree": 0, "too_close_to_tell": 3}, "mean_difference": 0.507, "mean_absolute_difference_as_percent_of_the_mean_size": 98.7, "mean_absolute_difference_in_changes_between_members_as_percent_of_their_mean_size": null}}}, {"quantity": "the reaction energy, in eV", "methods_and_checks": [{"for": ["Cl", "NMe₂"], "about": "Plane-wave PAW DFT on slabs in VASP 6.6.1, with no zero-point terms. A learned potential proposed the structures, r²SCAN+rVV10 converged them, and any other method is a single point on those. This sort of step missed our check against measurements. Against 4 measured apparent activation energies, of silanes with silica's OH and of water with Al–CH₃, with zero-point terms added, r²SCAN+rVV10 was off by 0.27 eV on average (31% of their mean size), and too low in 2. On the same structures the error was 0.26 eV (30%) in HSE06-D3(BJ), 0.28 eV (33%) in rev-vdW-DF2, 0.48 eV (56%) in RPBE. Of 5 differences over 0.3 eV between those cases, r²SCAN+rVV10 had the right sign in 3, and was off by 0.45 eV (55%) on average. One reference was measured in supercritical CO₂, and one is our slope through two measured rates. No barrier of a metal precursor, or on a nitride, was checked. As a rough test of energies, one molecule's ligand exchanges in r²SCAN+rVV10 released this share of a whole cycle's measured heat, which includes the film's condensation: 72% for Al₂O₃. These checks, and any counts of repeated searches, are from calculations in our DFT code, another code. On our DFT code's structures for 81 cases, VASP's barriers and energies differed from that code's by a mean 0.016 eV in r²SCAN+rVV10 (1.4% of their mean size), by 0.009 eV or less in HSE06-D3(BJ) and RPBE (under 1%), and by 0.031 eV in rev-vdW-DF2 (3%). In the 38 quickest of 64 cases that were repeated whole, r²SCAN+rVV10's values differed by a median 0.013 eV (1%). But three of those searches ended with another path or site, and had values up to fourfold, or 1.5 eV, apart. RPBE has no dispersion term, so can put a state that dispersion binds, as it does a large adsorbed molecule, far too high. The methods' agreement is therefore also counted without it."}, {"for": ["NEtMe"], "about": "Plane-wave PAW DFT on slabs in VASP 6.6.1, with no zero-point terms. A learned potential proposed the structures, r²SCAN+rVV10 converged them, and any other method is a single point on those. This sort of step missed our check against measurements. Against 4 measured apparent activation energies, of silanes with silica's OH and of water with Al–CH₃, with zero-point terms added, r²SCAN+rVV10 was off by 0.27 eV on average (31% of their mean size), and too low in 2. On the same structures the error was 0.26 eV (30%) in HSE06-D3(BJ), 0.28 eV (33%) in rev-vdW-DF2, 0.48 eV (56%) in RPBE. Of 5 differences over 0.3 eV between those cases, r²SCAN+rVV10 had the right sign in 3, and was off by 0.45 eV (55%) on average. One reference was measured in supercritical CO₂, and one is our slope through two measured rates. No barrier of a metal precursor, or on a nitride, was checked. As a rough test of energies, one molecule's ligand exchanges in r²SCAN+rVV10 released this share of a whole cycle's measured heat, which includes the film's condensation: 72% for Al₂O₃. These checks, and any counts of repeated searches, are from calculations in our DFT code, another code. On our DFT code's structures for 81 cases, VASP's barriers and energies differed from that code's by a mean 0.016 eV in r²SCAN+rVV10 (1.4% of their mean size), by 0.009 eV or less in HSE06-D3(BJ) and RPBE (under 1%), and by 0.031 eV in rev-vdW-DF2 (3%). In the 38 quickest of 64 cases that were repeated whole, r²SCAN+rVV10's values differed by a median 0.013 eV (1%). But three of those searches ended with another path or site, and had values up to fourfold, or 1.5 eV, apart. RPBE has no dispersion term, so can put a state that dispersion binds, as it does a large adsorbed molecule, far too high. The methods' agreement is therefore also counted without it. A value “on a cluster” is a hybrid's on the slab, corrected to the named method on a cluster that is cut from it, and so isn't independent of that hybrid's."}], "members": [{"member": "Cl", "r²SCAN+rVV10": 0.6, "HSE06-D3(BJ)": 0.55, "rev-vdW-DF2": 0.57, "RPBE": 0.59}, {"member": "NEtMe", "note": "Its own record lists a doubt. Its barrier is out of a deeper well, in which a bond has already changed.", "r²SCAN+rVV10": -0.51, "HSE06-D3(BJ)": -0.58, "rev-vdW-DF2": -0.47, "RPBE": -1.02}, {"member": "NMe₂", "note": "Its own record lists a doubt. It counts from a metastable form of the surface, which other members may not.", "r²SCAN+rVV10": -0.51, "HSE06-D3(BJ)": -0.57, "rev-vdW-DF2": -0.46, "RPBE": -0.81}], "agreement": {"margin": 0.03, "all methods but RPBE": {"on_each_member's_sign": {"agree": 3, "disagree": 0}, "on_each_pair's_order": {"agree": 2, "disagree": 0, "too_close_to_tell": 1}}, "all methods": {"on_each_member's_sign": {"agree": 3, "disagree": 0}, "on_each_pair's_order": {"agree": 2, "disagree": 0, "too_close_to_tell": 1}}, "HSE06-D3(BJ) against r²SCAN+rVV10": {"on_each_member's_sign": {"agree": 3, "disagree": 0}, "on_each_pair's_order": {"agree": 2, "disagree": 0, "too_close_to_tell": 1}, "mean_difference": -0.06, "mean_absolute_difference_as_percent_of_the_mean_size": 11.1, "mean_absolute_difference_in_changes_between_members_as_percent_of_their_mean_size": 1.8}, "rev-vdW-DF2 against r²SCAN+rVV10": {"on_each_member's_sign": {"agree": 3, "disagree": 0}, "on_each_pair's_order": {"agree": 2, "disagree": 0, "too_close_to_tell": 1}, "mean_difference": 0.02, "mean_absolute_difference_as_percent_of_the_mean_size": 7.4, "mean_absolute_difference_in_changes_between_members_as_percent_of_their_mean_size": 7.2}, "RPBE against r²SCAN+rVV10": {"on_each_member's_sign": {"agree": 3, "disagree": 0}, "on_each_pair's_order": {"agree": 2, "disagree": 0, "too_close_to_tell": 1}, "mean_difference": -0.273, "mean_absolute_difference_as_percent_of_the_mean_size": 50.6, "mean_absolute_difference_in_changes_between_members_as_percent_of_their_mean_size": 45.0}}}]}